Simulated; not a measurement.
{"formula": "Sr2BiZrO6", "space_group": "P2_1/c", "property": "lattice thermal conductivity", "of": {"temperature_K": 300}, "method": {"name": "harmonic phonons by finite displacements in r²SCAN", "program": "Our DFT code for the forces and phonopy 4.13 for the interpolation, with our own scripts for the force constants and sums", "known_error": "In our tests of r²SCAN, 11 of 136 crystals with a measured structure had an imaginary mode, and in 7 crystals whose lowest mode was at 20i to 73i cm⁻¹, VASP's lay within 9 cm⁻¹ of it."}, "notes": ["The electrons are smeared by 0.15 eV, which weakens any anomaly that comes from the Fermi surface.", "In a metal an imaginary mode can depend on the functional: in our test on a compound without moments, one of about 70i cm⁻¹ in r²SCAN was a real 75 in PBEsol.", "The k-points can move a metal's low modes far: in our tests a denser mesh raised one by half in one metal, and made a large imaginary one real in another.", "Wavevectors q are in the reciprocal axes of the conventional cell.", "The vibrations are calculated without spin–orbit coupling, which can shift them with such heavy atoms."], "caution": "Some of these results are doubtful; see the notes after them.", "structure": {"cell": {"a": 5.871, "b": 5.99, "c": 10.209, "beta": 125.04}, "sites": [["Sr", "4e", 0.2603, 0.0437, 0.7497], ["Bi", "2a", 0, 0, 0], ["Zr", "2d", 0.5, 0, 0.5], ["O", "4e", 0.167, 0.0315, 0.2585], ["O", "4e", 0.2605, 0.6988, 0.0468], ["O", "4e", 0.3536, 0.2146, 0.05]], "relaxed_in": "r²SCAN", "starting_structure": "a calculated one from the Alexandria database"}, "values": {"conductivity_W_per_m_K": null}, "ground_state": {"method": "r²SCAN", "program": "our DFT code", "energy_above_hull_meV_per_atom": 55, "magnetic_order": "none"}, "notes_on_the_results": {"notes": ["No conductivity was calculated, since the Boltzmann equation needs every phonon to be real.", "The imaginary modes weren't calculated again with more k-points, although too few can make one where the bands are steep.", "There are imaginary modes at 8 of the 8 wavevectors that were calculated. The lowest calculated mode is 433i cm⁻¹ at q = (0, 1/2, 1/2). It has 94% of its kinetic energy on O. O moves furthest. So the crystal, as calculated, would distort at 0 K.", "The remaining notes are on the crystal's structure and ground state.", "By the formula's charges, its Bi has a partly filled s shell, so in the real crystal those ions may split into two valences and open a gap. In our tests BaBiO₃, SrBiO₃ and BiO₂ were metals with one Bi site, but had gaps in lower forms with two."]}, "run_times": {"this_property": ["Our DFT code, r²SCAN single point, 145 runs: from 17 s (20 atoms, 192 k-points) to 90 s (40 atoms, 96 k-points) on 16 vCPUs (AMD EPYC), summing to 2.1 h.", "phonopy, phonon spectrum and thermal properties from given force constants (20 atoms): 2 s on 4 vCPUs (AMD EPYC).", "phonopy, phonon density of states from given force constants (20 atoms): 1 s on 4 vCPUs (AMD EPYC).", "Together these used 33 vCPU-hours."]}}